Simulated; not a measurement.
{"formula": "LaOCl", "space_group": "P4/nmm", "property": "surface energy and band edges", "of": {"face": "(0 0 1)", "termination": "Cl, with La at 1.35 Å beneath it as cut"}, "method": {"name": "r²SCAN on a slab, with HSE06 for the band edges that are marked so", "program": "dft", "known_error": "In our tests on ten faces, ionisation energies were on average 0.4 eV off in HSE06 and 0.8 in r²SCAN, and up to 1.1 and 1.7 too low (MgO), and seven faces' affinities 0.3 and 0.4 eV off on average, and up to 0.9 and 1.2; the surface energy is untested."}, "notes": ["The cut breaks 11.8 La–Cl (3.18 Å) bonds per nm², for the two new faces together.", "The slab is bare and stoichiometric. A learned potential (PET-OMat) chose its cut and starting positions, from which r²SCAN relaxed it, with its middle held. A reconstruction may have been missed.", "The remaining notes are on the crystal's structure and ground state.", "The gap in r²SCAN is typically 20 to 30% too narrow, by our tests."], "values": {"surface_energy_J_per_m2": 0.24, "ionisation_energy_eV": 7.47, "electron_affinity_eV": 2.91, "ionisation_energy_hse06_eV": 8.08, "electron_affinity_hse06_eV": 2.38, "gap_at_face_eV": 4.56, "tensile_surface_stress_averaged_over_directions_N_per_m": 1.4, "outer_atoms_move_out_from_slab_middle_A": {"Cl": 0.06}}, "structure": {"origin_choice": 2, "cell": {"a": 4.119, "c": 6.947}, "sites": [["La", "2c", 0.25, 0.25, 0.1744], ["O", "2a", 0.75, 0.25, 0], ["Cl", "2c", 0.25, 0.25, 0.6317]], "relaxed_in": "r²SCAN", "starting_structure": "a measured one from the Crystallography Open Database", "slab": {"atoms": 18, "thickness_A": 20.8, "surface_cell": {"a": 4.12, "b": 4.12, "gamma": 90.0}}}, "ground_state": {"method": "r²SCAN", "program": "dft", "energy_above_hull_meV_per_atom": 0, "magnetic_order": "none"}, "run_times": {"this_property": ["The learned potential PET-OMat, first guess at the structure, which DFT may not use (6 atoms): 9 s on 4 vCPUs (AMD EPYC).", "The learned potential PET-OMat, screening and relaxations of candidate slabs, 2 runs (at most 128 atoms): 51 s (1 face) and 2.5 min (12 faces) on 16 vCPUs (AMD EPYC).", "r²SCAN relaxation in a fixed cell, 2 runs (16 k-points, cell with vacuum): 10 s (12 atoms, 4 steps) and 14 s (18 atoms, 2 steps) on 4 vCPUs (AMD EPYC).", "r²SCAN relaxation in a fixed cell, 2 runs (8 k-points, cell with vacuum): 20 s (36 atoms, 4 steps) and 37 s (54 atoms, 6 steps) on 16 vCPUs (AMD EPYC).", "r²SCAN single point, 6 runs: from 5 s (6 atoms, 100 k-points) to 16 s (36 atoms, 3 k-points, cell with vacuum) on 4 vCPUs (AMD EPYC), summing to 50 s.", "r²SCAN single point, 2 runs (10 k-points, cell with vacuum): 13 s (36 atoms) and 22 s (54 atoms) on 16 vCPUs (AMD EPYC).", "r²SCAN single point with band energies, 2 runs (cell with vacuum): 9 s (18 atoms, 25 k-points, bands at 23 k-points) and 55 s (54 atoms, 10 k-points, bands at 21 k-points) on 16 vCPUs (AMD EPYC).", "r²SCAN single point with band energies (6 atoms, 75 k-points, bands at 1 k-point): 5 s on 4 vCPUs (AMD EPYC).", "HSE06 single point with band energies (6 atoms, 75 k-points, bands at 2 k-points): 9 s on 16 vCPUs (AMD EPYC).", "HSE06 single point, 2 runs (cell with vacuum): 8 s (12 atoms, 9 k-points) and 31 s (36 atoms, 3 k-points) on 16 vCPUs (AMD EPYC).", "Together these used 1.9 vCPU-hours.", "These runs were for 2 cuts of its faces together."]}}